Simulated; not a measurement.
{"formula": "Mn2Zn6Al", "space_group": "Fmmm", "property": "plasma frequency and Fermi velocity", "method": {"name": "r²SCAN", "program": "The DFT code and BoltzTraP2 26.3.1", "known_error": "In our tests on 28 metals, its plasma frequencies missed the measured ones by 13% in the median and were mostly too high, most of all in the magnets Fe and FeSn, at 1.7 and 2.6 times the measured."}, "notes": ["BoltzTraP2 interpolated the bands from 2502 irreducible k-points. The sums over the Fermi surface are at 300 K, without spin–orbit coupling. The plasma frequency is Drude's, unscreened. All electrons are taken to have one mean free path λ, which isn't calculated. Correlations that make electrons heavier are left out.", "These are the figures of the magnetic order that is given, and can change much with that order.", "The remaining notes are on the crystal's structure and ground state.", "r²SCAN can give a metal moments that are too large, or that the real one lacks, and can choose the wrong order."], "structure": {"cell": {"a": 3.823, "b": 11.531, "c": 11.425}, "sites": [["Mn", "8h", 0, 0.3378, 0], ["Zn", "8i", 0, 0, 0.33], ["Zn", "16m", 0, 0.1684, 0.1662], ["Al", "4a", 0, 0, 0]], "relaxed_in": "r²SCAN", "starting_structure": "a calculated one from the Alexandria database"}, "values": {"plasma_frequency_eV": 4.7, "rms_fermi_velocity_1e5_m_per_s": 5.34, "resistivity_times_mean_free_path_1e-16_ohm_m2": 13.2, "lowest_plasma_frequency_eV": 4.48, "highest_plasma_frequency_eV": 4.98, "resistivity_times_mean_free_path_along_best_axis_1e-16_ohm_m2": 11.3, "resistivity_times_mean_free_path_along_worst_axis_1e-16_ohm_m2": 14.9}, "ground_state": {"method": "r²SCAN", "program": "dft", "energy_above_hull_meV_per_atom": 28, "magnetic_order": "antiferromagnetic"}, "notes_on_the_results": {"notes": ["The plasma frequency is 4.98 eV along a, 4.61 along c and 4.48 along b, with a root mean square of 4.70. On their own k-mesh, these sums have 0.41 states per eV and atom at the Fermi level.", "The resistivity times λ is 11.3 × 10⁻¹⁶ Ω m² along a, 13.9 along b and 14.9 along c, with a harmonic mean of 13.2."]}, "run_times": {"this_property": ["r²SCAN single point with band energies, 13 runs (18 atoms, 324 k-points, spin-polarised): from 24 s (bands at 66 k-points) to 1.9 min (bands at 396 k-points) on 16 vCPUs (AMD EPYC), summing to 15 min.", "BoltzTraP2, band interpolation and Boltzmann transport, 5 runs (18 atoms): from 7 s (16 bands, 66 irreducible k-points) to 57 s (18 bands, 2,502 irreducible k-points) on 4 vCPUs (AMD EPYC), summing to 1.8 min.", "Together these used 4.2 vCPU-hours."]}}